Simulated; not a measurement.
{"formula": "LiAuCm4O8", "space_group": "Cmmm", "property": "relaxed structure and formation energy", "method": {"name": "r²SCAN", "program": "dft", "known_error": "On compounds of Pa to Cm in our tests, with or without rVV10, it missed over 50 measured formation enthalpies by 0.07 to 0.08 eV per atom and 147 volumes by 2.2% on average."}, "notes": ["DFT took every step of the relaxation. No distortion of lower symmetry was looked for, except any that an order of spins or orbitals brings, so the crystal may be unstable against one.", "The values with spin–orbit coupling rest on a further run, with no atom moved and the spins started along c. All the others leave it out. With Pa to Cm we haven't tested the coupling's effect on the formation energy against measurement, and it can differ much between functionals and between programs.", "The hull is built from a list of measured and predicted phases of these elements, in the same method. Most of those were relaxed by a learned potential and then loosely by DFT, which in a few left the potential's cell as it was.", "In our tests the cohesive energies of 22 transition metals missed by 0.4 eV per atom on average, and a compound carries its elements' errors in proportion.", "In our tests the cohesive energies of Th to Cm missed by up to 1 eV per atom.", "The density takes Cm's mass number as 247.", "A label such as Cm1 counts that element's sites, in the structure's order.", "Our list of phases has no other structure of this formula, so none was compared.", "Nearly all the compounds of Cm from which the hull is built are copies of like elements' compounds, so a missing competing phase is likelier than usual.", "Curium has no stable isotope, so this crystal is radioactive.", "The gap in r²SCAN is typically 20 to 30% too narrow, by our tests.", "With spin–orbit coupling a gap in r²SCAN is usually too narrow, so it needn't be nearer the real one than the gap without.", "r²SCAN can choose the wrong magnetic order, or give one to a crystal that really has none."], "structure": {"cell": {"a": 5.638, "b": 12.073, "c": 5.638}, "sites": [["Li", "2a", 0, 0, 0], ["Au", "2c", 0.5, 0, 0.5], ["Cm", "4i", 0, 0.3502, 0], ["Cm", "4j", 0, 0.1503, 0.5], ["O", "8m", 0.25, 0.25, 0.2494], ["O", "8o", 0.2493, 0, 0.2495]], "relaxed_in": "r²SCAN", "before_relaxation": {"source": "a guess, made by putting other elements into another crystal's structure, with its cell estimated from like compounds, by learned potentials and a fit to DFT's volumes", "space_group": "Cmmm", "cell": {"a": 5.61, "b": 12.187, "c": 5.613}, "sites": [["Li", "2a", 0, 0, 0], ["Au", "2c", 0.5, 0, 0.5], ["Cm", "4i", 0, 0.3487, 0], ["Cm", "4j", 0, 0.1519, 0.5], ["O", "8m", 0.25, 0.25, 0.2493], ["O", "8o", 0.2481, 0, 0.2484]]}}, "values": {"formation_energy_eV_per_atom": -2.812, "energy_above_hull_meV_per_atom": 10, "cohesive_energy_eV_per_atom": 5.87, "band_gap_eV": 1.19, "gap_is_direct": false, "least_direct_gap_eV": 1.66, "density_g_per_cm3": 11.43, "volume_Å3_per_atom": 13.7, "magnetic_order": "antiferromagnetic", "kind_of_order_is_decided_in_this_method": true, "net_moment_μB_per_formula_unit": 0.0, "formation_energy_with_spin_orbit_eV_per_atom": -2.797, "band_gap_with_spin_orbit_eV": 0.98, "dimensions_of_bonding": 3, "is_polar": false, "nearest_neighbours_Å": {"Li–O": 1.99, "Au–O": 2.0, "Cm–O": 2.33}, "neighbours": {"Li": "4 O at 1.99 Å [LiO₄ square]", "Au": "4 O at 2.00 Å [AuO₄ square]", "Cm1": "8 O (4 at 2.33 and 4 at 2.69 Å) [CmO₈ cube]", "Cm2": "8 O (4 at 2.33 and 4 at 2.69 Å) [CmO₈ cube]", "O1": "4 Cm at 2.33 Å", "O2": "1 Li at 1.99 Å, 1 Au at 2.00 Å and 4 Cm at 2.69 Å"}, "shortest_distances_of_other_pairs_Å": {"Li–Cm": 3.35, "Au–Cm": 3.35, "Cm–Cm": 3.62, "Li–Au": 3.99}, "lowest_mixture_of_other_formulas": [{"formula": "Cm7O12", "space_group": "R-3", "share_of_atoms": 0.679, "formation_energy_eV_per_atom": -3.306, "structure_is_by_analogy": true}, {"formula": "Li3AuO3", "space_group": "P4_2/mnm", "share_of_atoms": 0.167, "formation_energy_eV_per_atom": -1.503, "structure_is_from": "the Materials Project"}, {"formula": "AuCm3O6", "space_group": "P-1", "share_of_atoms": 0.119, "formation_energy_eV_per_atom": -2.748, "structure_is_by_analogy": true}, {"formula": "Au", "share_of_atoms": 0.036}], "energy_above_that_mixture_meV_per_atom": 10}, "notes_on_the_results": {"notes": ["Through its 4 O, Li shares edges with 8 Cm, and corners with 4 Au. Through its 4 O, Au shares edges with 8 Cm, and corners with 4 Li. Through its 8 O, each Cm shares a face with 1 Cm, edges with 2 Li, 2 Au and 8 Cm, and corners with 4 Cm.", "The formation energy is relative to bcc Li, fcc Au, antiferromagnetic distorted double hcp Cm and O₂ molecules.", "The relaxed crystal is itself among the listed phases, one built by analogy with a form of LiLa₄AuO₈.", "The band gap is indirect, from the zone-boundary point k = (0, 1, 0) to a point near k = (0.5, 0, 0.5). The least direct gap lies at the zone-boundary point k = (0.5, 0.5, 0.5). Here k is in the reciprocal axes of the conventional cell."]}, "run_times": {"relaxation_and_ground_state": ["r²SCAN single point, 16 runs (spin-polarised): from 19 s (14 atoms, 48 k-points, light settings) to 99 s (28 atoms, 24 k-points, light settings) on 4 vCPUs, summing to 16 min.", "r²SCAN single point, 14 runs (spin-polarised): from 12 s (28 atoms, 24 k-points, light settings) to 60 s (14 atoms, 200 k-points) on 16 vCPUs, summing to 6.0 min.", "r²SCAN relaxation, 3 runs (14 atoms, spin-polarised): from 32 s (96 k-points, 2 steps) to 65 s (48 k-points, 4 steps) on 16 vCPUs, summing to 2.7 min.", "r²SCAN single point with band energies, 2 runs (14 atoms, 200 k-points, spin-polarised): 61 s (bands at 16 k-points) and 65 s (bands at 63 k-points) on 16 vCPUs (Intel Xeon).", "r²SCAN single point with band energies (14 atoms, 36 k-points, bands at 11 k-points, spin-polarised): 76 s on 4 vCPUs (Intel Xeon).", "r²SCAN+SOC single point with band energies, 2 runs (14 atoms, 36 k-points): 2.1 min (bands at 11 k-points) and 9.0 min (with a search for the band edges over many further k-points) on 16 vCPUs (Intel Xeon).", "Together these used 7.0 vCPU-hours."]}}